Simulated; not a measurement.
{"molecule": "WF5(OSiMe3)", "what": "How pentafluoro(trimethylsiloxo)tungsten ionises, takes up an electron and breaks into ions, in the gas", "formula": "C3H9F5OSiW", "ligands": {"OSiMe3": "trimethylsiloxo"}, "about": "Each species is calculated as one molecule in vacuum, in its lowest form found. Molecules are chosen to fill series, and some have never been made.", "series": ["The ions of WF5X, in the gas", "Ions by the loss of F from WF5X, in the gas", "Ions by the loss of X from WF5X, in the gas"], "method": {"program": "PySCF 2.15.1, with density fitting. Our own code converges most of its orbitals, by direct minimisation, moves the atoms, and does some of its sums in a faster order.", "structures": "Relaxed in ωB97X-D3(BJ) and def2-TZVP (def2-SVP on C and H past 12 atoms), with core potentials beyond Kr, and with diffuse s and p functions for an anion. Differences of its forces gave the harmonic vibrations. Hirshfeld's charges and spins rest on spherical, spin-restricted Hartree–Fock atoms in their ground configurations, with fractional fillings.", "search": "A neutral's shapes, conformers and spins were searched with the learned potential OrbMol-v2, and then with DFT. Each ion was relaxed in its likely spins, first in def2-SVP, from the neutral's structure, from forms that the potential proposed and, with up to 8 atoms, from stretched and bent ones. It's the lowest form that any start reached, even if its bonds changed. Other isomers weren't searched for, and may lie lower.", "energies": "Differences of single points on those structures, with all electrons and scalar relativity (X2C), in x2c-TZVPPall with diffuse s, p and d functions (on H, x2c-TZVPall with a diffuse s). Each electronic state is the lowest found in ωB97X-D3(BJ), and the other methods start from it. Open shells are unrestricted, and so is a singlet where that was found to lower it. The main method is ωB97M-V, whose VV10 term is added after convergence, and B2GP-PLYP is a double hybrid. Each species has the spin that is lowest in ωB97M-V, unless all three other functionals put another lower. PBE0, and r²SCAN more so, tend to spread a hole or an extra electron too widely, which makes such ions too stable. An anion counts only if it holds its electron, in ωB97M-V and at its own structure, since the energy of one that doesn't depends on the basis.", "shared_terms": "Every method's value includes the same spin–orbit shift, from two-component X2C with Boettger's screening, in a split-valence basis, with 30% exact and 70% non-collinear Slater exchange, whose spin part is scaled where a transition metal's spin would otherwise change. In tests that scaling itself lowered a state by up to 0.14 eV (2% of an ionisation energy), and which states had it isn't recorded. The shift can also miss much of a degenerate level's lowering, which matters most in small radicals of heavy metals. Adiabatic values and thresholds are for 0 K, with the same unscaled zero-point energies. Vertical ones have none. An affinity is positive where the anion lies below the neutral.", "neutrals_whose_search_was_refined_in_PBE0-D3(BJ)_in_dft": ["WF5(OSiMe3)", "WF5", "OSiMe3"]}, "checks_against_measurements": ["On 24 measured vertical ionisation energies of transition metals' compounds (d⁰ and d¹⁰ halides and oxides, metallocenes and two carbonyls), ωB97M-V is off by a mean of 0.22 eV (2.3%), which passes the limit of 5% that was set beforehand, as do its trends. It had no case like this one, so this counts as unchecked.", "On 23 measured adiabatic ionisation energies of transition metals' compounds (small oxides, carbonyls, Cp compounds and three monofluorides), ωB97M-V is off by a mean of 0.22 eV (2.9%), which passes the limit of 5% that was set beforehand, as do its trends. It had no case like this one, so this counts as unchecked.", "On 36 measured adiabatic electron affinities of transition metals' compounds (mostly oxides and carbonyls, with only two halides), ωB97M-V is off by a mean of 0.20 eV (9.8%), which passes the limit of 12% that was set beforehand, as do its trends. It had no case like this one, so this counts as unchecked.", "On 14 measured vertical detachment energies (two thirds of them of metal halides' closed-shell anions), ωB97M-V is off by a mean of 0.13 eV (2.7%), but that is too few to judge. It gave no value for 1 more. Its mean signed error is -2.0%, and its largest is 0.22 eV. Its differences between related molecules are 17% off, and 5 of the 5 that are clearly not zero have the right sign. The other methods' mean errors are PBE0-D3(BJ) 11.1% on 14, r²SCAN-D4 15.0% on 14, B2GP-PLYP-D3(BJ) 5.4% on 14, CCSD(T) 1.2% on 14.", "On 16 measured thresholds of dissociative ionisation (of halomethanes, three hydrides and three carbonyls), ωB97M-V is off by a mean of 0.25 eV (2.1%), which passes the limit of 3% that was set beforehand, as do its trends. It had no case like this one, so this counts as unchecked.", "Vertical affinities and the other thresholds have no check of their own."], "check_of_the_search": "120 of these molecules, of up to 25 atoms, were drawn at random and calculated again from other starts, with twice the search. Of 63 main-group ones, 59 kept their ionisation energies and adiabatic affinity within 0.05 eV (about 0.5% of an ionisation energy), and in 1 a value changed by over 0.2 eV or only one search found the ion. Of 57 with a transition metal, 54 kept their ionisation energies and adiabatic affinity within 0.05 eV (about 0.5% of an ionisation energy), and in none a value changed by over 0.2 eV or only one search found the ion.", "check_in_a_second_code": "Psi4 1.11 repeated ωB97M-V's single points for 56 small molecules drawn at random, from its own first guess and with no search for the electronic state. Of 99 adiabatic ionisation energies and affinities, 88 agree within 0.02 eV (about 0.2% of an ionisation energy, or 1% of an affinity), and 9 differ by over 0.1 eV. In 8 of those Psi4's total energies are the higher, as they would be if it stopped in a higher state. The median difference is 0.3 meV. ", "doubts": ["Some of these results are doubtful; see the notes after them."], "ionisation": {"vertical_ionisation_energy": {"eV": {"ωB97M-V": 11.25, "PBE0-D3(BJ)": 10.98, "r²SCAN-D4": 10.7, "B2GP-PLYP-D3(BJ)": 11.31}, "agreement": "They agree on its sign, and span 0.61 eV (5% of ωB97M-V's).", "of_which_eV": {"spin–orbit": -0.01}}, "adiabatic_ionisation_energy": {"eV": {"ωB97M-V": 9.98, "PBE0-D3(BJ)": 9.87, "r²SCAN-D4": 9.7, "B2GP-PLYP-D3(BJ)": 10.0}, "agreement": "They agree on its sign, and span 0.30 eV (3% of ωB97M-V's).", "of_which_eV": {"zero-point": -0.07, "spin–orbit": 0.01}}, "the_ion's_relaxation_from_the_neutral's_structure_in_ωB97M-V_eV": -1.22, "the_orbital_that_is_emptied_in_ωB97M-V": {"percent_on": {"C 2p": 60, "Si 3p": 12, "O 2p": 11, "H 1s": 8}, "rms_radius_Å": 2.0, "without_that_electron_it_is_a": "doublet"}}, "attachment": {"vertical_electron_affinity": {"eV": {"ωB97M-V": 1.97, "PBE0-D3(BJ)": 1.74, "r²SCAN-D4": 1.39, "B2GP-PLYP-D3(BJ)": 1.72}, "agreement": "They agree on its sign, and span 0.58 eV (29% of ωB97M-V's).", "of_which_eV": {"spin–orbit": 0.14}}, "adiabatic_electron_affinity": {"eV": {"ωB97M-V": 2.62, "PBE0-D3(BJ)": 2.31, "r²SCAN-D4": 2.06, "B2GP-PLYP-D3(BJ)": 2.38}, "agreement": "They agree on its sign, and span 0.56 eV (21% of ωB97M-V's).", "of_which_eV": {"zero-point": 0.06, "spin–orbit": 0.09}}, "anion's_vertical_detachment_energy": {"eV": {"ωB97M-V": 3.36, "PBE0-D3(BJ)": 3.07, "r²SCAN-D4": 2.67, "B2GP-PLYP-D3(BJ)": 3.02}, "agreement": "They agree on its sign, and span 0.69 eV (21% of ωB97M-V's).", "of_which_eV": {"spin–orbit": 0.13}}, "the_ion's_relaxation_from_the_neutral's_structure_in_ωB97M-V_eV": -0.64, "the_extra_electron's_orbital_in_the_relaxed_anion_in_ωB97M-V": {"percent_on": {"W 5d": 66, "F 2p": 27, "beyond the free atoms' filled and partly filled shells": 7}, "rms_radius_Å": 1.3, "without_that_electron_it_is_a": "singlet"}}, "breaking": {"a_threshold_is": "The least energy that an electron has to bring, for two parts at rest in their lowest forms. An ion can appear later than that, since no barrier or rate of breaking is calculated, and attachment happens only at the molecule's resonances, which aren't calculated either. A negative threshold means that the step gives out energy. To break a bond into neutrals or an ion pair, an electron usually has to excite the molecule first, which can take several eV more than the energy given. Only the breaks that are listed were calculated, and another, such as one within a ligand or the loss of H2 or HX, may need less.", "breaks": [{"parts": [{"species": "WF4(OSiMe3)", "name": "tetrafluoro(trimethylsiloxo)tungsten", "spins": {"WF4(OSiMe3)": "doublet", "WF4(OSiMe3)⁺": "singlet", "WF4(OSiMe3)⁻": "triplet"}, "in_ωB97M-V_eV": {"adiabatic ionisation energy": 7.46, "adiabatic electron affinity": 1.81}}, {"species": "F", "name": "fluorine atom", "spins": {"F": "doublet", "F⁺": "triplet", "F⁻": "singlet"}, "in_ωB97M-V_eV": {"adiabatic ionisation energy": 17.43, "adiabatic electron affinity": 3.34}}], "thresholds": [{"bond dissociation energy at 0 K": "WF5(OSiMe3) → WF4(OSiMe3) + F", "eV": {"ωB97M-V": 4.88, "PBE0-D3(BJ)": 4.96, "r²SCAN-D4": 5.41, "B2GP-PLYP-D3(BJ)": 5.05}, "agreement": "They agree on its sign, and span 0.53 eV (11% of ωB97M-V's).", "of_which_eV": {"zero-point": -0.09, "spin–orbit": -0.06}}, {"dissociative ionisation": "e⁻ + WF5(OSiMe3) → WF4(OSiMe3)⁺ + F + 2 e⁻", "eV": {"ωB97M-V": 12.34, "PBE0-D3(BJ)": 12.2, "r²SCAN-D4": 12.4, "B2GP-PLYP-D3(BJ)": 12.28}, "agreement": "They agree on its sign, and span 0.20 eV (2% of ωB97M-V's).", "of_which_eV": {"zero-point": -0.06, "spin–orbit": -0.03}, "dissociation_energy_of_WF5(OSiMe3)⁺_into_these_in_ωB97M-V_eV": 2.36}, {"dissociative ionisation": "e⁻ + WF5(OSiMe3) → WF4(OSiMe3) + F⁺ + 2 e⁻", "eV": {"ωB97M-V": 22.31, "PBE0-D3(BJ)": 22.39, "r²SCAN-D4": 22.93, "B2GP-PLYP-D3(BJ)": 22.42}, "agreement": "They agree on its sign, and span 0.62 eV (3% of ωB97M-V's).", "of_which_eV": {"zero-point": -0.09, "spin–orbit": -0.06}, "dissociation_energy_of_WF5(OSiMe3)⁺_into_these_in_ωB97M-V_eV": 12.33}, {"dissociative attachment": "e⁻ + WF5(OSiMe3) → WF4(OSiMe3)⁻ + F", "eV": {"ωB97M-V": 3.07, "PBE0-D3(BJ)": 3.35, "r²SCAN-D4": 3.97, "B2GP-PLYP-D3(BJ)": 3.39}, "agreement": "They agree on its sign, and span 0.90 eV (29% of ωB97M-V's).", "of_which_eV": {"zero-point": -0.14, "spin–orbit": -0.05}, "dissociation_energy_of_WF5(OSiMe3)⁻_into_these_in_ωB97M-V_eV": 5.69}, {"dissociative attachment": "e⁻ + WF5(OSiMe3) → WF4(OSiMe3) + F⁻", "eV": {"ωB97M-V": 1.55, "PBE0-D3(BJ)": 1.74, "r²SCAN-D4": 2.12, "B2GP-PLYP-D3(BJ)": 1.7}, "agreement": "They agree on its sign, and span 0.57 eV (37% of ωB97M-V's).", "of_which_eV": {"zero-point": -0.09, "spin–orbit": -0.06}, "dissociation_energy_of_WF5(OSiMe3)⁻_into_these_in_ωB97M-V_eV": 4.16}, {"ion pair": "e⁻ + WF5(OSiMe3) → WF4(OSiMe3)⁺ + F⁻ + e⁻", "eV": {"ωB97M-V": 9.01, "PBE0-D3(BJ)": 8.98, "r²SCAN-D4": 9.11, "B2GP-PLYP-D3(BJ)": 8.93}, "agreement": "They agree on its sign, and span 0.18 eV (2% of ωB97M-V's).", "of_which_eV": {"zero-point": -0.06, "spin–orbit": -0.03}}]}, {"parts": [{"species": "WF5", "name": "tungsten pentafluoride", "spins": {"WF5": "doublet", "WF5⁺": "singlet", "WF5⁻": "triplet"}, "in_ωB97M-V_eV": {"adiabatic ionisation energy": 9.18, "adiabatic electron affinity": 2.35}}, {"species": "OSiMe3", "name": "trimethylsiloxyl radical", "spins": {"OSiMe3": "doublet", "OSiMe3⁺": "singlet", "OSiMe3⁻": "singlet"}, "in_ωB97M-V_eV": {"adiabatic ionisation energy, to OSiMe3⁺ (rearranged)": 5.95, "adiabatic electron affinity": 2.89}, "notes": ["OSiMe3⁺ has 1 stretched or broken Si–C bond (2.78 Å) and 1 new C–O contact at a bonding distance (1.45 Å).", "In the search's def2-SVP, the lowest form with the neutral's bonds is a triplet 3.8 eV higher, which may not be a minimum."]}], "thresholds": [{"bond dissociation energy at 0 K": "WF5(OSiMe3) → WF5 + OSiMe3", "eV": {"ωB97M-V": 4.55, "PBE0-D3(BJ)": 4.63, "r²SCAN-D4": 4.88, "B2GP-PLYP-D3(BJ)": 4.94}, "agreement": "They agree on its sign, and span 0.39 eV (9% of ωB97M-V's).", "of_which_eV": {"zero-point": -0.12, "spin–orbit": -0.1}}, {"dissociative ionisation": "e⁻ + WF5(OSiMe3) → WF5⁺ + OSiMe3 + 2 e⁻", "eV": {"ωB97M-V": 13.73, "PBE0-D3(BJ)": 13.64, "r²SCAN-D4": 13.58, "B2GP-PLYP-D3(BJ)": 13.94}, "agreement": "They agree on its sign, and span 0.36 eV (3% of ωB97M-V's).", "of_which_eV": {"zero-point": -0.06, "spin–orbit": -0.03}, "dissociation_energy_of_WF5(OSiMe3)⁺_into_these_in_ωB97M-V_eV": 3.76}, {"dissociative ionisation": "e⁻ + WF5(OSiMe3) → WF5 + OSiMe3⁺ (rearranged) + 2 e⁻", "eV": {"ωB97M-V": 10.5, "PBE0-D3(BJ)": 10.67, "r²SCAN-D4": 11.02, "B2GP-PLYP-D3(BJ)": 10.84}, "agreement": "They agree on its sign, and span 0.52 eV (5% of ωB97M-V's).", "of_which_eV": {"zero-point": -0.02, "spin–orbit": -0.1}, "dissociation_energy_of_WF5(OSiMe3)⁺_into_these_in_ωB97M-V_eV": 0.52}, {"dissociative attachment": "e⁻ + WF5(OSiMe3) → WF5⁻ + OSiMe3", "eV": {"ωB97M-V": 2.21, "PBE0-D3(BJ)": 2.39, "r²SCAN-D4": 2.75, "B2GP-PLYP-D3(BJ)": 2.67}, "agreement": "They agree on its sign, and span 0.54 eV (24% of ωB97M-V's).", "of_which_eV": {"zero-point": -0.15, "spin–orbit": -0.04}, "dissociation_energy_of_WF5(OSiMe3)⁻_into_these_in_ωB97M-V_eV": 4.82}, {"dissociative attachment": "e⁻ + WF5(OSiMe3) → WF5 + OSiMe3⁻", "eV": {"ωB97M-V": 1.66, "PBE0-D3(BJ)": 1.9, "r²SCAN-D4": 2.11, "B2GP-PLYP-D3(BJ)": 1.98}, "agreement": "They agree on its sign, and span 0.45 eV (27% of ωB97M-V's).", "of_which_eV": {"zero-point": -0.14, "spin–orbit": -0.1}, "dissociation_energy_of_WF5(OSiMe3)⁻_into_these_in_ωB97M-V_eV": 4.28}, {"ion pair": "e⁻ + WF5(OSiMe3) → WF5⁻ + OSiMe3⁺ (rearranged) + e⁻", "eV": {"ωB97M-V": 8.16, "PBE0-D3(BJ)": 8.43, "r²SCAN-D4": 8.89, "B2GP-PLYP-D3(BJ)": 8.57}, "agreement": "They agree on its sign, and span 0.73 eV (9% of ωB97M-V's).", "of_which_eV": {"zero-point": -0.05, "spin–orbit": -0.04}}]}], "notes": ["In ωB97M-V the lowest dissociative ionisation here is e⁻ + WF5(OSiMe3) → WF5 + OSiMe3⁺ (rearranged) + 2 e⁻, at 10.50 eV. It's the lowest in the other methods too.", "Of the thresholds given, the lowest whose ion keeps its own bonds is e⁻ + WF5(OSiMe3) → WF4(OSiMe3)⁺ + F + 2 e⁻, at 12.34 eV.", "In ωB97M-V the lowest dissociative attachment here is e⁻ + WF5(OSiMe3) → WF4(OSiMe3) + F⁻, at 1.55 eV. Another is lower in r²SCAN-D4."]}, "structures": [{"species": "WF5(OSiMe3)", "spin": "singlet", "in_ωB97X-D3(BJ)": {"parts": [{"part": "W", "count": 1, "Hirshfeld_charge_e": 0.95}, {"part": "F", "count": 5, "distances_Å": {"W–F": 1.852}, "Hirshfeld_charge_e": -0.19}, {"part": "OSiMe3", "count": 1, "distances_Å": {"W–O": 1.804}, "Hirshfeld_charge_e": 0.03}], "angles_degrees": {"F–W–F": [87, 88, 90, 176], "F–W–O": [92, 93, 179]}, "zero_point_energy_eV": 3.495, "atoms_Å": "W 0.000 0.000 0.000; F -1.398 -0.874 0.844; F -1.265 1.118 -0.782; F 1.307 0.959 -0.895; F 0.099 1.195 1.410; F -0.191 -1.111 -1.471; C 3.648 -1.332 2.178; Si 2.299 -2.278 1.326; C 2.888 -3.196 -0.174; C 1.306 -3.334 2.483; O 1.217 -1.104 0.743; H 3.244 -0.728 3.005; H 4.400 -2.022 2.595; H 4.159 -0.656 1.475; H 3.406 -2.520 -0.871; H 2.044 -3.660 -0.708; H 3.592 -3.995 0.114; H 0.463 -3.808 1.957; H 1.933 -4.133 2.912; H 0.900 -2.736 3.313"}}, {"species": "WF5(OSiMe3)⁺", "spin": "doublet", "⟨S²⟩_in_ωB97M-V": 0.75, "starts_relaxed": {"by the learned potential": 24, "by DFT": 2}, "in_ωB97X-D3(BJ)": {"parts": [{"part": "W", "count": 1, "Hirshfeld_charge_e": 1.02, "Hirshfeld_spin": 0.01}, {"part": "F", "count": 1, "distances_Å": {"W–F": 1.841}, "Hirshfeld_charge_e": -0.16, "Hirshfeld_spin": 0.0}, {"part": "F", "count": 2, "distances_Å": {"W–F": 1.816}, "Hirshfeld_charge_e": -0.12, "Hirshfeld_spin": 0.0}, {"part": "F", "count": 1, "distances_Å": {"W–F": 1.828}, "Hirshfeld_charge_e": -0.14, "Hirshfeld_spin": 0.0}, {"part": "F", "count": 1, "distances_Å": {"W–F": 1.857}, "Hirshfeld_charge_e": -0.17, "Hirshfeld_spin": 0.0}, {"part": "OSiMe3", "count": 1, "distances_Å": {"W–O": 1.905}, "Hirshfeld_charge_e": 0.72, "Hirshfeld_spin": 0.99}], "angles_degrees": {"F–W–F": [88, 89, 90, 91, 92, 93, 177], "F–W–O": [87, 88, 89, 91, 176]}, "zero_point_energy_eV": 3.426, "atoms_Å": "W 0.000 0.000 0.000; F -0.460 0.993 1.481; F -0.030 1.485 -1.045; F 0.516 -1.043 -1.410; F 1.783 0.337 0.394; F -1.752 -0.375 -0.316; C 1.561 -0.742 3.562; Si 1.053 -2.371 2.163; C 2.720 -2.800 1.539; C 0.106 -3.490 3.259; O 0.145 -1.514 1.146; H 0.539 -0.422 3.803; H 2.109 -1.322 4.315; H 2.141 -0.115 2.873; H 3.200 -1.950 1.034; H 2.586 -3.610 0.798; H 3.369 -3.175 2.344; H -0.240 -4.335 2.636; H 0.737 -3.894 4.065; H -0.780 -2.999 3.686"}}, {"species": "WF5(OSiMe3)⁻", "spin": "doublet", "⟨S²⟩_in_ωB97M-V": 0.75, "starts_relaxed": {"by the learned potential": 24, "by DFT": 2}, "in_ωB97X-D3(BJ)": {"parts": [{"part": "W", "count": 1, "Hirshfeld_charge_e": 0.7, "Hirshfeld_spin": 0.79}, {"part": "F", "count": 1, "distances_Å": {"W–F": 1.92}, "Hirshfeld_charge_e": -0.29, "Hirshfeld_spin": 0.06}, {"part": "F", "count": 1, "distances_Å": {"W–F": 1.882}, "Hirshfeld_charge_e": -0.25, "Hirshfeld_spin": 0.0}, {"part": "F", "count": 1, "distances_Å": {"W–F": 1.949}, "Hirshfeld_charge_e": -0.28, "Hirshfeld_spin": 0.05}, {"part": "F", "count": 2, "distances_Å": {"W–F": 1.93}, "Hirshfeld_charge_e": -0.3, "Hirshfeld_spin": 0.06}, {"part": "OSiMe3", "count": 1, "distances_Å": {"W–O": 1.874}, "Hirshfeld_charge_e": -0.28, "Hirshfeld_spin": 0.0}], "angles_degrees": {"F–W–F": [88, 89, 90, 91, 177, 179], "F–W–O": [88, 91, 92, 93, 176]}, "zero_point_energy_eV": 3.439, "atoms_Å": "W 0.000 0.000 0.000; F -1.829 -0.140 0.570; F -0.463 1.334 -1.243; F 1.843 0.180 -0.606; F 0.295 1.385 1.312; F -0.323 -1.320 -1.378; C 3.306 -1.159 2.035; Si 1.941 -2.247 1.372; C 2.426 -3.021 -0.253; C 1.535 -3.588 2.620; O 0.581 -1.340 1.174; H 3.011 -0.709 2.996; H 4.239 -1.729 2.185; H 3.495 -0.344 1.320; H 2.665 -2.229 -0.979; H 1.588 -3.606 -0.663; H 3.300 -3.684 -0.137; H 0.716 -4.225 2.248; H 2.411 -4.229 2.813; H 1.213 -3.144 3.576"}}], "notes_on_the_results": {"doubts": ["The methods disagree on the spin of WF4(OSiMe3)⁻: the singlet is lower in r²SCAN-D4, by up to 0.03 eV. The relaxed WF4(OSiMe3)⁻ is taken as the triplet in every method."]}, "run_times": ["ωB97X-D3(BJ) relaxations of a neutral species, with its vibrations, and its single points in four functionals and with spin–orbit coupling, and its ions at that structure, its Hartree–Fock orbitals and its dipole in small fields, in PySCF, 2 runs (19 to 20 atoms): 1,734 to 2,718 s each on 16 vCPUs (AMD EPYC).", "search over the ions' shapes, conformers and spins, with the learned potential OrbMol-v2, 4 runs (6 to 20 atoms): 31 to 176 s each on 4 vCPUs (AMD EPYC).", "ωB97X-D3(BJ) relaxations of a cation, with its vibrations, and its single points in four functionals and with spin–orbit coupling, in PySCF, 2 runs (19 to 20 atoms): 1,296 to 2,044 s each on 16 vCPUs (AMD EPYC).", "ωB97X-D3(BJ) relaxations of an anion, with its vibrations, and its single points in four functionals and with spin–orbit coupling, in PySCF, 2 runs (19 to 20 atoms): 2,495 to 2,882 s each on 16 vCPUs (AMD EPYC, Intel Xeon).", "search over shapes, conformers and spins, with the learned potential OrbMol-v2 (19 atoms): 70 s on 4 vCPUs (AMD EPYC).", "ωB97X-D3(BJ) relaxations of a neutral species, with its vibrations, and its single points in four functionals and with spin–orbit coupling, and its ions at that structure, its Hartree–Fock orbitals and its dipole in small fields, in PySCF, 2 runs (1 to 14 atoms): 14 to 1,105 s each on 4 vCPUs (AMD EPYC).", "ωB97X-D3(BJ) relaxations of a cation, with its vibrations, and its single points in four functionals and with spin–orbit coupling, in PySCF, 2 runs (1 to 14 atoms): 10 to 470 s each on 4 vCPUs (AMD EPYC).", "ωB97X-D3(BJ) relaxations of an anion, with its vibrations, and its single points in four functionals and with spin–orbit coupling, in PySCF, 2 runs (1 to 14 atoms): 13 to 505 s each on 4 vCPUs (AMD EPYC).", "ωB97X-D3(BJ) relaxations of a neutral species, with its vibrations, and its single points in four functionals and with spin–orbit coupling, and its ions at that structure, its Hartree–Fock orbitals and its dipole in small fields, in PySCF (6 atoms): 899 s on 8 vCPUs (AMD EPYC).", "ωB97X-D3(BJ) relaxations of a cation, with its vibrations, and its single points in four functionals and with spin–orbit coupling, in PySCF (6 atoms): 441 s on 8 vCPUs (AMD EPYC).", "ωB97X-D3(BJ) relaxations of an anion, with its vibrations, and its single points in four functionals and with spin–orbit coupling, in PySCF (6 atoms): 1,505 s on 8 vCPUs (AMD EPYC)."]}